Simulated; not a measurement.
{"series": "Added O atoms in amorphous In–Zn oxides", "what_changes": "Zn's share of the cations, and the rate of cooling where the members' names differ in it", "about": "These values are gathered from the members' own records, and the series may have further members that aren't given here. A pair of members is compared in the methods that have both. The methods disagree on it if two put it in opposite orders, each by more than any stated margin, and it's otherwise too close to tell if one is within that margin. Signs are counted likewise. A percentage is null where the mean size is within the margin. Agreement between methods doesn't show that they're right.", "quantities": [{"quantity": "the mean over sites of the barrier of the lowest hop found at charge −2 (the spare oxide ion moves on), in eV"}, {"quantity": "the mean over sites of log10 of the rate per second of the lowest hop found at charge −2 (the spare oxide ion moves on), at 400 °C", "methods_and_checks": ["Plane-wave PAW DFT in our DFT code, in periodic amorphous cells of about 72 metal atoms that a learned potential quenched and r²SCAN relaxed. r²SCAN found the structures, and the hybrids are single points there. DD-PBE0 has 1/ε∞ of exact exchange, and HISS is a double range-separated hybrid. Each site is an O that was chosen at random, apart from its cell's others. \"HSE06, relaxed\" is no single point, but has each structure converged again in HSE06. At each charge DFT relaxed starting structures about the site. Where a first round of those gave a form of the wanted sort, with an even number of electrons, a learned potential proposed more. The lowest form of that sort was taken, which needn't be the lowest in the cell. Where hops were searched, it then settled, step by step, into any lower minimum that it reaches with its charge kept, either over less than 0.2 eV or, if that minimum is no hop away, by a way no higher than its lowest hop. The film wasn't annealed about it. At −2 the added O is an oxide ion like the rest, and is taken to be the one that is left over when all O are matched to the perfect film's sites by the least movement. At 0 two O are bonded, as a peroxide. The first starts lay within about 3.5 Å of the chosen O, and were followed wherever they relaxed to. The charge −1, which has one hole within 4.2 Å of the added O, was searched from their forms. A single hole counts as trapped if two atoms have at least 0.45 of its spin in r²SCAN, by Hirshfeld's moments. r²SCAN tends to spread a hole, and to distort the film too little about it. It may find none where a hybrid would, and the hybrids' single points may bind one too weakly. That, or a missed form, would make the correlation energy U too low. So a hole was also relaxed in HSE06 directly, with the metals pushed back from one O near the defect, and the spin set there. It began from r²SCAN's lowest minimum, or from the form with no hole, and r²SCAN's starts may include its result. In \"HSE06, relaxed\", levels and comparisons between sites take the lower of the two forms, unless that hole went over 4.2 Å away. Where it's over 0.1 eV the lower, those comparisons leave out the other methods' values that involve this charge, as a film's means always do. They leave out those values in every method where HSE06's hole didn't stay at the defect, and r²SCAN's lies over 0.2 eV above one that spread or went elsewhere. A hop moves the defect by over 1.5 Å, or changes which anions are bonded to each other. It keeps its charge all the way, and in r²SCAN has a barrier back of at least 0.15 eV. Ways on which the charge leaves for a band weren't aimed at, and don't count. An oxide ion often moves by pushing on the next, so any O within 3 Å of it may make that move. But where the spare's own place moves no more than 1.5 Å, it's called a rearrangement, and isn't ranked among the ion's hops. A peroxide's paths were searched without spin, so a lower one on which its two holes part would be missed. A hop's barrier is r²SCAN's highest saddle over the start, with no zero-point energy or correction for images. Where it has several, those within 0.1 eV of that one were tested too, and some lower ones, as where its prefactor is large. So was every saddle at which a peroxide's bond is over 1.6 Å long, or shared with a third O, as the hybrids raise those. Its rate adds the waiting time over any of them that lengthens the wait by a quarter or more in some method. An untested one may still be the slowest. A rate is along that one way, and counts no time in any minimum but the start. A hop's end may fall further. A single hop may be undone, so these aren't the activation energies of diffusion. A hop is a site's lowest of its sort in r²SCAN, even where the defect would sooner ionise. A site has no value where none of that sort was converged, and may have none where its search suggests a lower one, so those that have one needn't be typical. Nor has it one in a method in which the hop is shallow, with a filled level at its start or a counted saddle over the conduction edge or within 0.3 eV of it. Of a site's hops that end with the same sort of bonds among anions, only the lowest counts, and none does where a lower way was left unjoined. Rates are from harmonic transition-state theory with quantum modes and no thermal expansion, times Skodje and Truhlar's tunnelling factor for a parabolic barrier. A prefactor is one saddle's rate divided by exp(−barrier/kT), so it includes the zero-point energy, which the barrier leaves out. Every method's rate has r²SCAN's prefactor, in which any other mode within 15 cm⁻¹ of zero counts as 15. Two sites that lead to one form and hop count once. The methods share their sites, so they can agree on a difference that is only the sites' scatter. At 14 sites of seven such defects in two compositions, r²SCAN's search was repeated with about twice the starts and paths. Two, of F and Cl in an O's place, found lower starts and hadn't ended. Of the others' 14 lowest barriers, eight stayed within 0.05 eV, and six fell, by 3 to 23%, so a lower hop is often missed. Converged again in cells four times as large, in r²SCAN at the lower cutoff, 13 barriers moved by 0.06 eV (root mean square; 4% of their mean), and one of them by about 20%. Another, which moves 26 atoms, didn't converge there. At the same structures, 94 r²SCAN barriers, none of them O₂'s, differed in VASP by 0.05 eV (root mean square; 4% of their mean), and the oxide ion's by 9%. Against the RPA at the same structures, 131 barriers of F, Cl, N₂ and the oxide ion differed by 8% in r²SCAN, 4% in HSE06, 5% in DD-PBE0 and 14% in HISS (root mean squares, over their mean of 1.3 eV). But 31 of a peroxide were on average 5% under the RPA's in r²SCAN, and 28% over it in HSE06, 33% in DD-PBE0 and 55% in HISS. These defects' prefactors weren't tested, and nor was the harmonic approximation. We know of no measured barrier or rate that is surely this defect's, so these values are unchecked."], "members": [{"member": "In:Ga:Zn = 1:0:0, cooled at 30 K/ps", "note": "Over 13 of 14 sites, with a standard error of about 0.68. At 8 of them, in some method and with electrons at the conduction edge, the defect may sooner change its charge.", "r²SCAN": 6.9, "HSE06": 7.1, "DD-PBE0": 7.1}, {"member": "In:Ga:Zn = 5:0:1, cooled at 30 K/ps", "note": "Over 11 of 14 sites, with a standard error of about 0.68. Those that have it needn't be typical. At 8 of them, in some method and with electrons at the conduction edge, the defect may sooner change its charge.", "r²SCAN": 7.1, "HSE06": 6.9, "DD-PBE0": 6.9, "HSE06, relaxed": 7.0}, {"member": "In:Ga:Zn = 2:0:1, cooled at 30 K/ps", "note": "Over 11 of 16 sites, with a standard error of about 0.77. At 9 of them, in some method and with electrons at the conduction edge, the defect may sooner change its charge.", "r²SCAN": 6.5, "HSE06": 6.5, "DD-PBE0": 6.5, "HSE06, relaxed": 6.6}, {"member": "In:Ga:Zn = 1:0:1, cooled at 10 K/ps", "note": "Over 10 of 14 sites, with a standard error of about 0.56. Those that have it needn't be typical. At 7 of them, in some method and with electrons at the conduction edge, the defect may sooner change its charge.", "r²SCAN": 7.1, "HSE06": 7.0, "DD-PBE0": 7.0, "HSE06, relaxed": 7.0}, {"member": "In:Ga:Zn = 1:0:2, cooled at 10 K/ps", "note": "Over 11 of 14 sites, with a standard error of about 0.69. At 2 of them, in some method and with electrons at the conduction edge, the defect may sooner change its charge.", "r²SCAN": 7.5, "HSE06": 7.4, "DD-PBE0": 7.3, "HSE06, relaxed": 7.4}, {"member": "In:Ga:Zn = 1:0:3, cooled at 30 K/ps", "note": "Over 13 of 14 sites, with a standard error of about 0.54. At 7 of them, in some method and with electrons at the conduction edge, the defect may sooner change its charge.", "HSE06": 7.7, "DD-PBE0": 7.7, "HSE06, relaxed": 7.7}, {"member": "In:Ga:Zn = 1:0:5, cooled at 30 K/ps", "note": "Over 7 of 12 sites, with a standard error of about 1.16. Those that have it needn't be typical. At 4 of them, in some method and with electrons at the conduction edge, the defect may sooner change its charge.", "r²SCAN": 5.3, "HSE06": 5.0, "DD-PBE0": 5.0, "HSE06, relaxed": 5.0}], "agreement": {"margin": 1.65, "all methods": {"on_each_member's_sign": {"agree": 7, "disagree": 0}, "on_each_pair's_order": {"agree": 3, "disagree": 0, "too_close_to_tell": 18}}, "DD-PBE0 against HSE06": {"on_each_member's_sign": {"agree": 7, "disagree": 0}, "on_each_pair's_order": {"agree": 5, "disagree": 0, "too_close_to_tell": 16}, "mean_difference": -0.0143, "mean_absolute_difference_as_percent_of_the_mean_size": 0.2, "mean_absolute_difference_in_changes_between_members_as_percent_of_their_mean_size": null}, "r²SCAN against HSE06": {"on_each_member's_sign": {"agree": 6, "disagree": 0}, "on_each_pair's_order": {"agree": 3, "disagree": 0, "too_close_to_tell": 12}, "mean_difference": 0.0833, "mean_absolute_difference_as_percent_of_the_mean_size": 2.3, "mean_absolute_difference_in_changes_between_members_as_percent_of_their_mean_size": null}, "HSE06, relaxed against HSE06": {"on_each_member's_sign": {"agree": 6, "disagree": 0}, "on_each_pair's_order": {"agree": 4, "disagree": 0, "too_close_to_tell": 11}, "mean_difference": 0.0333, "mean_absolute_difference_as_percent_of_the_mean_size": 0.5, "mean_absolute_difference_in_changes_between_members_as_percent_of_their_mean_size": null}}}, {"quantity": "the mean over sites of the barrier of the lowest hop found at charge 0 (the O–O bond passes to another pair of O), in eV"}, {"quantity": "the mean over sites of log10 of the rate per second of the lowest hop found at charge 0 (the O–O bond passes to another pair of O), at 400 °C", "methods_and_checks": ["Plane-wave PAW DFT in our DFT code, in periodic amorphous cells of about 72 metal atoms that a learned potential quenched and r²SCAN relaxed. r²SCAN found the structures, and the hybrids are single points there. DD-PBE0 has 1/ε∞ of exact exchange, and HISS is a double range-separated hybrid. Each site is an O that was chosen at random, apart from its cell's others. \"HSE06, relaxed\" is no single point, but has each structure converged again in HSE06. At each charge DFT relaxed starting structures about the site. Where a first round of those gave a form of the wanted sort, with an even number of electrons, a learned potential proposed more. The lowest form of that sort was taken, which needn't be the lowest in the cell. Where hops were searched, it then settled, step by step, into any lower minimum that it reaches with its charge kept, either over less than 0.2 eV or, if that minimum is no hop away, by a way no higher than its lowest hop. The film wasn't annealed about it. At −2 the added O is an oxide ion like the rest, and is taken to be the one that is left over when all O are matched to the perfect film's sites by the least movement. At 0 two O are bonded, as a peroxide. The first starts lay within about 3.5 Å of the chosen O, and were followed wherever they relaxed to. The charge −1, which has one hole within 4.2 Å of the added O, was searched from their forms. A single hole counts as trapped if two atoms have at least 0.45 of its spin in r²SCAN, by Hirshfeld's moments. r²SCAN tends to spread a hole, and to distort the film too little about it. It may find none where a hybrid would, and the hybrids' single points may bind one too weakly. That, or a missed form, would make the correlation energy U too low. So a hole was also relaxed in HSE06 directly, with the metals pushed back from one O near the defect, and the spin set there. It began from r²SCAN's lowest minimum, or from the form with no hole, and r²SCAN's starts may include its result. In \"HSE06, relaxed\", levels and comparisons between sites take the lower of the two forms, unless that hole went over 4.2 Å away. Where it's over 0.1 eV the lower, those comparisons leave out the other methods' values that involve this charge, as a film's means always do. They leave out those values in every method where HSE06's hole didn't stay at the defect, and r²SCAN's lies over 0.2 eV above one that spread or went elsewhere. A hop moves the defect by over 1.5 Å, or changes which anions are bonded to each other. It keeps its charge all the way, and in r²SCAN has a barrier back of at least 0.15 eV. Ways on which the charge leaves for a band weren't aimed at, and don't count. An oxide ion often moves by pushing on the next, so any O within 3 Å of it may make that move. But where the spare's own place moves no more than 1.5 Å, it's called a rearrangement, and isn't ranked among the ion's hops. A peroxide's paths were searched without spin, so a lower one on which its two holes part would be missed. A hop's barrier is r²SCAN's highest saddle over the start, with no zero-point energy or correction for images. Where it has several, those within 0.1 eV of that one were tested too, and some lower ones, as where its prefactor is large. So was every saddle at which a peroxide's bond is over 1.6 Å long, or shared with a third O, as the hybrids raise those. Its rate adds the waiting time over any of them that lengthens the wait by a quarter or more in some method. An untested one may still be the slowest. A rate is along that one way, and counts no time in any minimum but the start. A hop's end may fall further. A single hop may be undone, so these aren't the activation energies of diffusion. A hop is a site's lowest of its sort in r²SCAN, even where the defect would sooner ionise. A site has no value where none of that sort was converged, and may have none where its search suggests a lower one, so those that have one needn't be typical. Nor has it one in a method in which the hop is shallow, with a filled level at its start or a counted saddle over the conduction edge or within 0.3 eV of it. Of a site's hops that end with the same sort of bonds among anions, only the lowest counts, and none does where a lower way was left unjoined. Rates are from harmonic transition-state theory with quantum modes and no thermal expansion, times Skodje and Truhlar's tunnelling factor for a parabolic barrier. A prefactor is one saddle's rate divided by exp(−barrier/kT), so it includes the zero-point energy, which the barrier leaves out. Every method's rate has r²SCAN's prefactor, in which any other mode within 15 cm⁻¹ of zero counts as 15. Two sites that lead to one form and hop count once. The methods share their sites, so they can agree on a difference that is only the sites' scatter. At 14 sites of seven such defects in two compositions, r²SCAN's search was repeated with about twice the starts and paths. Two, of F and Cl in an O's place, found lower starts and hadn't ended. Of the others' 14 lowest barriers, eight stayed within 0.05 eV, and six fell, by 3 to 23%, so a lower hop is often missed. Converged again in cells four times as large, in r²SCAN at the lower cutoff, 13 barriers moved by 0.06 eV (root mean square; 4% of their mean), and one of them by about 20%. Another, which moves 26 atoms, didn't converge there. At the same structures, 94 r²SCAN barriers, none of them O₂'s, differed in VASP by 0.05 eV (root mean square; 4% of their mean), and the oxide ion's by 9%. Against the RPA at the same structures, 131 barriers of F, Cl, N₂ and the oxide ion differed by 8% in r²SCAN, 4% in HSE06, 5% in DD-PBE0 and 14% in HISS (root mean squares, over their mean of 1.3 eV). But 31 of a peroxide were on average 5% under the RPA's in r²SCAN, and 28% over it in HSE06, 33% in DD-PBE0 and 55% in HISS. These defects' prefactors weren't tested, and nor was the harmonic approximation. We know of no measured barrier or rate that is surely this defect's, so these values are unchecked."], "members": [{"member": "In:Ga:Zn = 1:0:0, cooled at 30 K/ps", "note": "Over 13 of 14 sites, with a standard error of about 0.36. At 13 of them, in some method and with electrons at the conduction edge, the defect may sooner change its charge.", "r²SCAN": 5.9, "HSE06": 2.9, "DD-PBE0": 2.9, "HSE06, relaxed": 2.9}, {"member": "In:Ga:Zn = 5:0:1, cooled at 30 K/ps", "note": "Over 13 of 14 sites, with a standard error of about 0.34. At 13 of them, in some method and with electrons at the conduction edge, the defect may sooner change its charge.", "r²SCAN": 5.3, "HSE06": 2.0, "DD-PBE0": 1.9, "HSE06, relaxed": 2.0}, {"member": "In:Ga:Zn = 2:0:1, cooled at 30 K/ps", "note": "Over 14 of 16 sites, with a standard error of about 0.41. At 14 of them, in some method and with electrons at the conduction edge, the defect may sooner change its charge.", "r²SCAN": 6.2, "HSE06": 2.9, "DD-PBE0": 2.8, "HSE06, relaxed": 2.9}, {"member": "In:Ga:Zn = 1:0:1, cooled at 10 K/ps", "note": "Over 12 of 14 sites, with a standard error of about 0.32. At 12 of them, in some method and with electrons at the conduction edge, the defect may sooner change its charge.", "r²SCAN": 4.8, "HSE06": 1.7, "DD-PBE0": 1.6, "HSE06, relaxed": 1.7}, {"member": "In:Ga:Zn = 1:0:2, cooled at 10 K/ps", "note": "Over 14 of 14 sites, with a standard error of about 0.45. At 14 of them, in some method and with electrons at the conduction edge, the defect may sooner change its charge.", "r²SCAN": 5.8, "HSE06": 2.6, "DD-PBE0": 2.5, "HSE06, relaxed": 2.6}, {"member": "In:Ga:Zn = 1:0:3, cooled at 30 K/ps", "note": "Over 13 of 14 sites, with a standard error of about 0.44. At 13 of them, in some method and with electrons at the conduction edge, the defect may sooner change its charge.", "r²SCAN": 5.8, "HSE06": 2.4, "DD-PBE0": 2.3, "HSE06, relaxed": 2.6}, {"member": "In:Ga:Zn = 1:0:5, cooled at 30 K/ps", "note": "Over 12 of 12 sites, with a standard error of about 0.46. At 12 of them, in some method and with electrons at the conduction edge, the defect may sooner change its charge.", "r²SCAN": 6.2, "HSE06": 2.9, "DD-PBE0": 2.7, "HSE06, relaxed": 2.9}], "agreement": {"margin": 0.65, "all methods": {"on_each_member's_sign": {"agree": 0, "disagree": 2, "too_close_to_tell": 5}, "on_each_pair's_order": {"agree": 7, "disagree": 0, "too_close_to_tell": 14}}, "HSE06 against r²SCAN": {"on_each_member's_sign": {"agree": 7, "disagree": 0}, "on_each_pair's_order": {"agree": 7, "disagree": 0, "too_close_to_tell": 14}, "mean_difference": -3.23, "mean_absolute_difference_as_percent_of_the_mean_size": 56.5, "mean_absolute_difference_in_changes_between_members_as_percent_of_their_mean_size": null}, "DD-PBE0 against r²SCAN": {"on_each_member's_sign": {"agree": 7, "disagree": 0}, "on_each_pair's_order": {"agree": 7, "disagree": 0, "too_close_to_tell": 14}, "mean_difference": -3.33, "mean_absolute_difference_as_percent_of_the_mean_size": 58.3, "mean_absolute_difference_in_changes_between_members_as_percent_of_their_mean_size": null}, "HSE06, relaxed against r²SCAN": {"on_each_member's_sign": {"agree": 7, "disagree": 0}, "on_each_pair's_order": {"agree": 7, "disagree": 0, "too_close_to_tell": 14}, "mean_difference": -3.2, "mean_absolute_difference_as_percent_of_the_mean_size": 56.0, "mean_absolute_difference_in_changes_between_members_as_percent_of_their_mean_size": null}}}, {"quantity": "the mean over sites of the level (0/−2) from the conduction edge, in eV", "methods_and_checks": ["Plane-wave PAW DFT in our DFT code, in periodic amorphous cells of about 72 metal atoms that a learned potential quenched and r²SCAN relaxed. r²SCAN found the structures, and the hybrids are single points there. DD-PBE0 has 1/ε∞ of exact exchange, and HISS is a double range-separated hybrid. Each site is an O that was chosen at random, apart from its cell's others. \"HSE06, relaxed\" is no single point, but has each structure converged again in HSE06. At each charge DFT relaxed starting structures about the site. Where a first round of those gave a form of the wanted sort, with an even number of electrons, a learned potential proposed more. The lowest form of that sort was taken, which needn't be the lowest in the cell. Where hops were searched, it then settled, step by step, into any lower minimum that it reaches with its charge kept, either over less than 0.2 eV or, if that minimum is no hop away, by a way no higher than its lowest hop. The film wasn't annealed about it. At −2 the added O is an oxide ion like the rest, and is taken to be the one that is left over when all O are matched to the perfect film's sites by the least movement. At 0 two O are bonded, as a peroxide. The first starts lay within about 3.5 Å of the chosen O, and were followed wherever they relaxed to. The charge −1, which has one hole within 4.2 Å of the added O, was searched from their forms. A single hole counts as trapped if two atoms have at least 0.45 of its spin in r²SCAN, by Hirshfeld's moments. r²SCAN tends to spread a hole, and to distort the film too little about it. It may find none where a hybrid would, and the hybrids' single points may bind one too weakly. That, or a missed form, would make the correlation energy U too low. So a hole was also relaxed in HSE06 directly, with the metals pushed back from one O near the defect, and the spin set there. It began from r²SCAN's lowest minimum, or from the form with no hole, and r²SCAN's starts may include its result. In \"HSE06, relaxed\", levels and comparisons between sites take the lower of the two forms, unless that hole went over 4.2 Å away. Where it's over 0.1 eV the lower, those comparisons leave out the other methods' values that involve this charge, as a film's means always do. They leave out those values in every method where HSE06's hole didn't stay at the defect, and r²SCAN's lies over 0.2 eV above one that spread or went elsewhere. A formation energy has the Fermi level at the same method's conduction edge, counts O from ½O₂ at rest, and has Kumagai and Oba's correction for a charge's images. A level (q/q′) is the Fermi level at which those charges' lowest forms tie. Unless they say otherwise, levels are counted from the same method's conduction edge in the perfect cell, with its atoms at rest, so a positive one is in the band. The valence edge is that cell's highest filled level, and a level under it means that the holes would rather be in the band. Two charges' forms may lie at different places, and what is calculated from both then includes the energy of that move. A site that has no such form, as one that traps nothing, has no value. Two sites that lead to one form count once. The methods share their sites, so they can agree on a difference that is only the sites' scatter. At 30 sites of ten such defects in three compositions, r²SCAN's search was repeated with up to twice the starts and other random shakes. Of their 55 forms, 51 kept their energy within 0.05 eV. The other four differed by 0.3 to 0.5 eV (20 to 35% of r²SCAN's mean gap), two each way, so a search can miss a lower form. In cells four times as large, relaxed again in r²SCAN at the lower cutoff and with no new search, 55 formation energies moved by 0.13 eV, and 39 levels by 0.12 (root mean squares; both about 9% of that gap). Those of charged added O, of two holes and of two trapped electrons moved by up to 0.5. At the same structures, 16 r²SCAN levels differed in VASP by 0.04 eV, and 47 formation energies by 0.08 (root mean squares; 3 and 6% of that gap). From each method's conduction edge, 27 two-electron levels of added O, and of N, F or Cl in an O's place, lay on average 0.60 eV higher in r²SCAN than in the RPA with G₀W₀'s edge, and 0.42 higher in HSE06 (20 and 14% of G₀W₀'s gap). DD-PBE0's and HISS's differed from the RPA's by 2 and 4% of it (root mean squares). No energy or level of this defect in an amorphous film was compared with a measurement, so those and their trends with composition are unchecked. We found no sound measured energy of a peroxide of In, Ga or Zn. In crystals, the enthalpies of making Li₂O₂, SrO₂ and BaO₂ from their metals' oxides and O₂ were compared with measured ones, at 298 K and with r²SCAN's harmonic modes. HSE06's were too high by 0.29 eV for each added O (a root mean square; 49% of their size), which misses our bar of 0.2 eV, DD-PBE0's by 49%, HISS's by 41% and r²SCAN's by 27%. HSE06's changes between metals were off by 17% of the measured changes, within our bar of 50%. HSE06's gap of amorphous InGaZnO₄ is 21% under measured ones, and DD-PBE0's and HISS's are 8 to 9% over."], "members": [{"member": "In:Ga:Zn = 1:0:0, cooled at 30 K/ps", "note": "Over 14 of 14 sites, with a standard error of about 0.06. Hops were searched at 14 sites, which lets a form settle lower.", "r²SCAN": -0.53, "HSE06": -0.59, "DD-PBE0": -0.86, "HSE06, relaxed": -0.63}, {"member": "In:Ga:Zn = 5:0:1, cooled at 30 K/ps", "note": "Over 14 of 14 sites, with a standard error of about 0.03. Hops were searched at 14 sites, which lets a form settle lower.", "r²SCAN": -0.34, "HSE06": -0.42, "DD-PBE0": -0.71, "HSE06, relaxed": -0.46}, {"member": "In:Ga:Zn = 2:0:1, cooled at 30 K/ps", "note": "Over 14 of 16 sites, with a standard error of about 0.05. Hops were searched at 15 sites, which lets a form settle lower.", "r²SCAN": -0.5, "HSE06": -0.6, "DD-PBE0": -0.89, "HSE06, relaxed": -0.64}, {"member": "In:Ga:Zn = 1:0:1, cooled at 10 K/ps", "note": "Over 12 of 14 sites, with a standard error of about 0.04. Hops were searched at 14 sites, which lets a form settle lower.", "r²SCAN": -0.45, "HSE06": -0.58, "DD-PBE0": -0.88, "HSE06, relaxed": -0.62}, {"member": "In:Ga:Zn = 1:0:2, cooled at 10 K/ps", "note": "Over 14 of 14 sites, with a standard error of about 0.07. Hops were searched at 14 sites, which lets a form settle lower.", "r²SCAN": -0.62, "HSE06": -0.76, "DD-PBE0": -1.06, "HSE06, relaxed": -0.79}, {"member": "In:Ga:Zn = 1:0:3, cooled at 30 K/ps", "note": "Over 14 of 14 sites, with a standard error of about 0.03. Hops were searched at 14 sites, which lets a form settle lower.", "r²SCAN": -0.44, "HSE06": -0.57, "DD-PBE0": -0.89, "HSE06, relaxed": -0.59}, {"member": "In:Ga:Zn = 1:0:5, cooled at 30 K/ps", "note": "Over 12 of 12 sites, with a standard error of about 0.07. Hops were searched at 11 sites, which lets a form settle lower.", "r²SCAN": -0.59, "HSE06": -0.76, "DD-PBE0": -1.08, "HSE06, relaxed": -0.77}], "agreement": {"margin": 0.1, "all methods": {"on_each_member's_sign": {"agree": 7, "disagree": 0}, "on_each_pair's_order": {"agree": 10, "disagree": 0, "too_close_to_tell": 11}}, "HSE06 against r²SCAN": {"on_each_member's_sign": {"agree": 7, "disagree": 0}, "on_each_pair's_order": {"agree": 10, "disagree": 0, "too_close_to_tell": 11}, "mean_difference": -0.116, "mean_absolute_difference_as_percent_of_the_mean_size": 23.3, "mean_absolute_difference_in_changes_between_members_as_percent_of_their_mean_size": 39.3}, "DD-PBE0 against r²SCAN": {"on_each_member's_sign": {"agree": 7, "disagree": 0}, "on_each_pair's_order": {"agree": 10, "disagree": 0, "too_close_to_tell": 11}, "mean_difference": -0.414, "mean_absolute_difference_as_percent_of_the_mean_size": 83.6, "mean_absolute_difference_in_changes_between_members_as_percent_of_their_mean_size": 56.6}, "HSE06, relaxed against r²SCAN": {"on_each_member's_sign": {"agree": 7, "disagree": 0}, "on_each_pair's_order": {"agree": 10, "disagree": 0, "too_close_to_tell": 11}, "mean_difference": -0.147, "mean_absolute_difference_as_percent_of_the_mean_size": 29.7, "mean_absolute_difference_in_changes_between_members_as_percent_of_their_mean_size": 30.3}}}, {"quantity": "the mean over sites of the level (0/−1) from the conduction edge, in eV", "methods_and_checks": ["Plane-wave PAW DFT in our DFT code, in periodic amorphous cells of about 72 metal atoms that a learned potential quenched and r²SCAN relaxed. r²SCAN found the structures, and the hybrids are single points there. DD-PBE0 has 1/ε∞ of exact exchange, and HISS is a double range-separated hybrid. Each site is an O that was chosen at random, apart from its cell's others. \"HSE06, relaxed\" is no single point, but has each structure converged again in HSE06. At each charge DFT relaxed starting structures about the site. Where a first round of those gave a form of the wanted sort, with an even number of electrons, a learned potential proposed more. The lowest form of that sort was taken, which needn't be the lowest in the cell. Where hops were searched, it then settled, step by step, into any lower minimum that it reaches with its charge kept, either over less than 0.2 eV or, if that minimum is no hop away, by a way no higher than its lowest hop. The film wasn't annealed about it. At −2 the added O is an oxide ion like the rest, and is taken to be the one that is left over when all O are matched to the perfect film's sites by the least movement. At 0 two O are bonded, as a peroxide. The first starts lay within about 3.5 Å of the chosen O, and were followed wherever they relaxed to. The charge −1, which has one hole within 4.2 Å of the added O, was searched from their forms. A single hole counts as trapped if two atoms have at least 0.45 of its spin in r²SCAN, by Hirshfeld's moments. r²SCAN tends to spread a hole, and to distort the film too little about it. It may find none where a hybrid would, and the hybrids' single points may bind one too weakly. That, or a missed form, would make the correlation energy U too low. So a hole was also relaxed in HSE06 directly, with the metals pushed back from one O near the defect, and the spin set there. It began from r²SCAN's lowest minimum, or from the form with no hole, and r²SCAN's starts may include its result. In \"HSE06, relaxed\", levels and comparisons between sites take the lower of the two forms, unless that hole went over 4.2 Å away. Where it's over 0.1 eV the lower, those comparisons leave out the other methods' values that involve this charge, as a film's means always do. They leave out those values in every method where HSE06's hole didn't stay at the defect, and r²SCAN's lies over 0.2 eV above one that spread or went elsewhere. A formation energy has the Fermi level at the same method's conduction edge, counts O from ½O₂ at rest, and has Kumagai and Oba's correction for a charge's images. A level (q/q′) is the Fermi level at which those charges' lowest forms tie. Unless they say otherwise, levels are counted from the same method's conduction edge in the perfect cell, with its atoms at rest, so a positive one is in the band. The valence edge is that cell's highest filled level, and a level under it means that the holes would rather be in the band. Two charges' forms may lie at different places, and what is calculated from both then includes the energy of that move. A site that has no such form, as one that traps nothing, has no value. Two sites that lead to one form count once. The methods share their sites, so they can agree on a difference that is only the sites' scatter. At 30 sites of ten such defects in three compositions, r²SCAN's search was repeated with up to twice the starts and other random shakes. Of their 55 forms, 51 kept their energy within 0.05 eV. The other four differed by 0.3 to 0.5 eV (20 to 35% of r²SCAN's mean gap), two each way, so a search can miss a lower form. In cells four times as large, relaxed again in r²SCAN at the lower cutoff and with no new search, 55 formation energies moved by 0.13 eV, and 39 levels by 0.12 (root mean squares; both about 9% of that gap). Those of charged added O, of two holes and of two trapped electrons moved by up to 0.5. At the same structures, 16 r²SCAN levels differed in VASP by 0.04 eV, and 47 formation energies by 0.08 (root mean squares; 3 and 6% of that gap). From each method's conduction edge, 27 two-electron levels of added O, and of N, F or Cl in an O's place, lay on average 0.60 eV higher in r²SCAN than in the RPA with G₀W₀'s edge, and 0.42 higher in HSE06 (20 and 14% of G₀W₀'s gap). DD-PBE0's and HISS's differed from the RPA's by 2 and 4% of it (root mean squares). No energy or level of this defect in an amorphous film was compared with a measurement, so those and their trends with composition are unchecked. We found no sound measured energy of a peroxide of In, Ga or Zn. In crystals, the enthalpies of making Li₂O₂, SrO₂ and BaO₂ from their metals' oxides and O₂ were compared with measured ones, at 298 K and with r²SCAN's harmonic modes. HSE06's were too high by 0.29 eV for each added O (a root mean square; 49% of their size), which misses our bar of 0.2 eV, DD-PBE0's by 49%, HISS's by 41% and r²SCAN's by 27%. HSE06's changes between metals were off by 17% of the measured changes, within our bar of 50%. HSE06's gap of amorphous InGaZnO₄ is 21% under measured ones, and DD-PBE0's and HISS's are 8 to 9% over."], "members": [{"member": "In:Ga:Zn = 1:0:0, cooled at 30 K/ps", "note": "Over 14 of 14 sites, with a standard error of about 0.09. Hops were searched at 14 sites, which lets a form settle lower.", "HSE06, relaxed": -0.27}, {"member": "In:Ga:Zn = 5:0:1, cooled at 30 K/ps", "note": "Over 14 of 14 sites, with a standard error of about 0.07. Hops were searched at 14 sites, which lets a form settle lower.", "HSE06, relaxed": -0.02}, {"member": "In:Ga:Zn = 2:0:1, cooled at 30 K/ps", "note": "Over 15 of 16 sites, with a standard error of about 0.08. Hops were searched at 15 sites, which lets a form settle lower.", "HSE06, relaxed": -0.24}, {"member": "In:Ga:Zn = 1:0:1, cooled at 10 K/ps", "note": "Over 12 of 14 sites, with a standard error of about 0.06. Hops were searched at 14 sites, which lets a form settle lower.", "HSE06, relaxed": -0.24}, {"member": "In:Ga:Zn = 1:0:2, cooled at 10 K/ps", "note": "Over 14 of 14 sites, with a standard error of about 0.10. Hops were searched at 14 sites, which lets a form settle lower.", "HSE06, relaxed": -0.35}, {"member": "In:Ga:Zn = 1:0:3, cooled at 30 K/ps", "note": "Over 14 of 14 sites, with a standard error of about 0.08. Hops were searched at 14 sites, which lets a form settle lower.", "HSE06, relaxed": -0.16}, {"member": "In:Ga:Zn = 1:0:5, cooled at 30 K/ps", "note": "Over 12 of 12 sites, with a standard error of about 0.09. Hops were searched at 11 sites, which lets a form settle lower.", "HSE06, relaxed": -0.37}]}, {"quantity": "the mean over sites of the level (−1/−2) from the conduction edge, in eV", "methods_and_checks": ["Plane-wave PAW DFT in our DFT code, in periodic amorphous cells of about 72 metal atoms that a learned potential quenched and r²SCAN relaxed. r²SCAN found the structures, and the hybrids are single points there. DD-PBE0 has 1/ε∞ of exact exchange, and HISS is a double range-separated hybrid. Each site is an O that was chosen at random, apart from its cell's others. \"HSE06, relaxed\" is no single point, but has each structure converged again in HSE06. At each charge DFT relaxed starting structures about the site. Where a first round of those gave a form of the wanted sort, with an even number of electrons, a learned potential proposed more. The lowest form of that sort was taken, which needn't be the lowest in the cell. Where hops were searched, it then settled, step by step, into any lower minimum that it reaches with its charge kept, either over less than 0.2 eV or, if that minimum is no hop away, by a way no higher than its lowest hop. The film wasn't annealed about it. At −2 the added O is an oxide ion like the rest, and is taken to be the one that is left over when all O are matched to the perfect film's sites by the least movement. At 0 two O are bonded, as a peroxide. The first starts lay within about 3.5 Å of the chosen O, and were followed wherever they relaxed to. The charge −1, which has one hole within 4.2 Å of the added O, was searched from their forms. A single hole counts as trapped if two atoms have at least 0.45 of its spin in r²SCAN, by Hirshfeld's moments. r²SCAN tends to spread a hole, and to distort the film too little about it. It may find none where a hybrid would, and the hybrids' single points may bind one too weakly. That, or a missed form, would make the correlation energy U too low. So a hole was also relaxed in HSE06 directly, with the metals pushed back from one O near the defect, and the spin set there. It began from r²SCAN's lowest minimum, or from the form with no hole, and r²SCAN's starts may include its result. In \"HSE06, relaxed\", levels and comparisons between sites take the lower of the two forms, unless that hole went over 4.2 Å away. Where it's over 0.1 eV the lower, those comparisons leave out the other methods' values that involve this charge, as a film's means always do. They leave out those values in every method where HSE06's hole didn't stay at the defect, and r²SCAN's lies over 0.2 eV above one that spread or went elsewhere. A formation energy has the Fermi level at the same method's conduction edge, counts O from ½O₂ at rest, and has Kumagai and Oba's correction for a charge's images. A level (q/q′) is the Fermi level at which those charges' lowest forms tie. Unless they say otherwise, levels are counted from the same method's conduction edge in the perfect cell, with its atoms at rest, so a positive one is in the band. The valence edge is that cell's highest filled level, and a level under it means that the holes would rather be in the band. Two charges' forms may lie at different places, and what is calculated from both then includes the energy of that move. A site that has no such form, as one that traps nothing, has no value. Two sites that lead to one form count once. The methods share their sites, so they can agree on a difference that is only the sites' scatter. At 30 sites of ten such defects in three compositions, r²SCAN's search was repeated with up to twice the starts and other random shakes. Of their 55 forms, 51 kept their energy within 0.05 eV. The other four differed by 0.3 to 0.5 eV (20 to 35% of r²SCAN's mean gap), two each way, so a search can miss a lower form. In cells four times as large, relaxed again in r²SCAN at the lower cutoff and with no new search, 55 formation energies moved by 0.13 eV, and 39 levels by 0.12 (root mean squares; both about 9% of that gap). Those of charged added O, of two holes and of two trapped electrons moved by up to 0.5. At the same structures, 16 r²SCAN levels differed in VASP by 0.04 eV, and 47 formation energies by 0.08 (root mean squares; 3 and 6% of that gap). From each method's conduction edge, 27 two-electron levels of added O, and of N, F or Cl in an O's place, lay on average 0.60 eV higher in r²SCAN than in the RPA with G₀W₀'s edge, and 0.42 higher in HSE06 (20 and 14% of G₀W₀'s gap). DD-PBE0's and HISS's differed from the RPA's by 2 and 4% of it (root mean squares). No energy or level of this defect in an amorphous film was compared with a measurement, so those and their trends with composition are unchecked. We found no sound measured energy of a peroxide of In, Ga or Zn. In crystals, the enthalpies of making Li₂O₂, SrO₂ and BaO₂ from their metals' oxides and O₂ were compared with measured ones, at 298 K and with r²SCAN's harmonic modes. HSE06's were too high by 0.29 eV for each added O (a root mean square; 49% of their size), which misses our bar of 0.2 eV, DD-PBE0's by 49%, HISS's by 41% and r²SCAN's by 27%. HSE06's changes between metals were off by 17% of the measured changes, within our bar of 50%. HSE06's gap of amorphous InGaZnO₄ is 21% under measured ones, and DD-PBE0's and HISS's are 8 to 9% over."], "members": [{"member": "In:Ga:Zn = 1:0:0, cooled at 30 K/ps", "note": "Over 14 of 14 sites, with a standard error of about 0.05. Hops were searched at 14 sites, which lets a form settle lower.", "HSE06, relaxed": -0.99}, {"member": "In:Ga:Zn = 5:0:1, cooled at 30 K/ps", "note": "Over 14 of 14 sites, with a standard error of about 0.06. Hops were searched at 14 sites, which lets a form settle lower.", "HSE06, relaxed": -0.91}, {"member": "In:Ga:Zn = 2:0:1, cooled at 30 K/ps", "note": "Over 12 of 16 sites, with a standard error of about 0.06. Hops were searched at 15 sites, which lets a form settle lower.", "HSE06, relaxed": -1.04}, {"member": "In:Ga:Zn = 1:0:1, cooled at 10 K/ps", "note": "Over 12 of 14 sites, with a standard error of about 0.06. Hops were searched at 14 sites, which lets a form settle lower.", "HSE06, relaxed": -1.02}, {"member": "In:Ga:Zn = 1:0:2, cooled at 10 K/ps", "note": "Over 13 of 14 sites, with a standard error of about 0.07. Hops were searched at 14 sites, which lets a form settle lower.", "HSE06, relaxed": -1.21}, {"member": "In:Ga:Zn = 1:0:3, cooled at 30 K/ps", "note": "Over 13 of 14 sites, with a standard error of about 0.07. Hops were searched at 14 sites, which lets a form settle lower.", "HSE06, relaxed": -1.03}, {"member": "In:Ga:Zn = 1:0:5, cooled at 30 K/ps", "note": "Over 11 of 12 sites, with a standard error of about 0.06. Hops were searched at 11 sites, which lets a form settle lower.", "HSE06, relaxed": -1.14}]}, {"quantity": "the mean over sites of the level (0/−2) over the valence edge, in eV", "methods_and_checks": ["Plane-wave PAW DFT in our DFT code, in periodic amorphous cells of about 72 metal atoms that a learned potential quenched and r²SCAN relaxed. r²SCAN found the structures, and the hybrids are single points there. DD-PBE0 has 1/ε∞ of exact exchange, and HISS is a double range-separated hybrid. Each site is an O that was chosen at random, apart from its cell's others. \"HSE06, relaxed\" is no single point, but has each structure converged again in HSE06. At each charge DFT relaxed starting structures about the site. Where a first round of those gave a form of the wanted sort, with an even number of electrons, a learned potential proposed more. The lowest form of that sort was taken, which needn't be the lowest in the cell. Where hops were searched, it then settled, step by step, into any lower minimum that it reaches with its charge kept, either over less than 0.2 eV or, if that minimum is no hop away, by a way no higher than its lowest hop. The film wasn't annealed about it. At −2 the added O is an oxide ion like the rest, and is taken to be the one that is left over when all O are matched to the perfect film's sites by the least movement. At 0 two O are bonded, as a peroxide. The first starts lay within about 3.5 Å of the chosen O, and were followed wherever they relaxed to. The charge −1, which has one hole within 4.2 Å of the added O, was searched from their forms. A single hole counts as trapped if two atoms have at least 0.45 of its spin in r²SCAN, by Hirshfeld's moments. r²SCAN tends to spread a hole, and to distort the film too little about it. It may find none where a hybrid would, and the hybrids' single points may bind one too weakly. That, or a missed form, would make the correlation energy U too low. So a hole was also relaxed in HSE06 directly, with the metals pushed back from one O near the defect, and the spin set there. It began from r²SCAN's lowest minimum, or from the form with no hole, and r²SCAN's starts may include its result. In \"HSE06, relaxed\", levels and comparisons between sites take the lower of the two forms, unless that hole went over 4.2 Å away. Where it's over 0.1 eV the lower, those comparisons leave out the other methods' values that involve this charge, as a film's means always do. They leave out those values in every method where HSE06's hole didn't stay at the defect, and r²SCAN's lies over 0.2 eV above one that spread or went elsewhere. A formation energy has the Fermi level at the same method's conduction edge, counts O from ½O₂ at rest, and has Kumagai and Oba's correction for a charge's images. A level (q/q′) is the Fermi level at which those charges' lowest forms tie. Unless they say otherwise, levels are counted from the same method's conduction edge in the perfect cell, with its atoms at rest, so a positive one is in the band. The valence edge is that cell's highest filled level, and a level under it means that the holes would rather be in the band. Two charges' forms may lie at different places, and what is calculated from both then includes the energy of that move. A site that has no such form, as one that traps nothing, has no value. Two sites that lead to one form count once. The methods share their sites, so they can agree on a difference that is only the sites' scatter. At 30 sites of ten such defects in three compositions, r²SCAN's search was repeated with up to twice the starts and other random shakes. Of their 55 forms, 51 kept their energy within 0.05 eV. The other four differed by 0.3 to 0.5 eV (20 to 35% of r²SCAN's mean gap), two each way, so a search can miss a lower form. In cells four times as large, relaxed again in r²SCAN at the lower cutoff and with no new search, 55 formation energies moved by 0.13 eV, and 39 levels by 0.12 (root mean squares; both about 9% of that gap). Those of charged added O, of two holes and of two trapped electrons moved by up to 0.5. At the same structures, 16 r²SCAN levels differed in VASP by 0.04 eV, and 47 formation energies by 0.08 (root mean squares; 3 and 6% of that gap). From each method's conduction edge, 27 two-electron levels of added O, and of N, F or Cl in an O's place, lay on average 0.60 eV higher in r²SCAN than in the RPA with G₀W₀'s edge, and 0.42 higher in HSE06 (20 and 14% of G₀W₀'s gap). DD-PBE0's and HISS's differed from the RPA's by 2 and 4% of it (root mean squares). No energy or level of this defect in an amorphous film was compared with a measurement, so those and their trends with composition are unchecked. We found no sound measured energy of a peroxide of In, Ga or Zn. In crystals, the enthalpies of making Li₂O₂, SrO₂ and BaO₂ from their metals' oxides and O₂ were compared with measured ones, at 298 K and with r²SCAN's harmonic modes. HSE06's were too high by 0.29 eV for each added O (a root mean square; 49% of their size), which misses our bar of 0.2 eV, DD-PBE0's by 49%, HISS's by 41% and r²SCAN's by 27%. HSE06's changes between metals were off by 17% of the measured changes, within our bar of 50%. HSE06's gap of amorphous InGaZnO₄ is 21% under measured ones, and DD-PBE0's and HISS's are 8 to 9% over."], "members": [{"member": "In:Ga:Zn = 1:0:0, cooled at 30 K/ps", "note": "Over 14 of 14 sites, with a standard error of about 0.07. Hops were searched at 14 sites, which lets a form settle lower.", "r²SCAN": 0.48, "HSE06": 1.36, "DD-PBE0": 1.7, "HSE06, relaxed": 1.4}, {"member": "In:Ga:Zn = 5:0:1, cooled at 30 K/ps", "note": "Over 14 of 14 sites, with a standard error of about 0.04. Hops were searched at 14 sites, which lets a form settle lower.", "r²SCAN": 0.53, "HSE06": 1.46, "DD-PBE0": 1.81, "HSE06, relaxed": 1.5}, {"member": "In:Ga:Zn = 2:0:1, cooled at 30 K/ps", "note": "Over 14 of 16 sites, with a standard error of about 0.04. Hops were searched at 15 sites, which lets a form settle lower.", "r²SCAN": 0.38, "HSE06": 1.31, "DD-PBE0": 1.67, "HSE06, relaxed": 1.35}, {"member": "In:Ga:Zn = 1:0:1, cooled at 10 K/ps", "note": "Over 12 of 14 sites, with a standard error of about 0.04. Hops were searched at 14 sites, which lets a form settle lower.", "r²SCAN": 0.46, "HSE06": 1.4, "DD-PBE0": 1.77, "HSE06, relaxed": 1.43}, {"member": "In:Ga:Zn = 1:0:2, cooled at 10 K/ps", "note": "Over 14 of 14 sites, with a standard error of about 0.06. Hops were searched at 14 sites, which lets a form settle lower.", "r²SCAN": 0.34, "HSE06": 1.3, "DD-PBE0": 1.68, "HSE06, relaxed": 1.33}, {"member": "In:Ga:Zn = 1:0:3, cooled at 30 K/ps", "note": "Over 14 of 14 sites, with a standard error of about 0.04. Hops were searched at 14 sites, which lets a form settle lower.", "r²SCAN": 0.5, "HSE06": 1.49, "DD-PBE0": 1.88, "HSE06, relaxed": 1.51}, {"member": "In:Ga:Zn = 1:0:5, cooled at 30 K/ps", "note": "Over 12 of 12 sites, with a standard error of about 0.06. Hops were searched at 11 sites, which lets a form settle lower.", "r²SCAN": 0.32, "HSE06": 1.27, "DD-PBE0": 1.67, "HSE06, relaxed": 1.29}], "agreement": {"margin": 0.1, "all methods": {"on_each_member's_sign": {"agree": 7, "disagree": 0}, "on_each_pair's_order": {"agree": 6, "disagree": 0, "too_close_to_tell": 15}}, "HSE06 against r²SCAN": {"on_each_member's_sign": {"agree": 7, "disagree": 0}, "on_each_pair's_order": {"agree": 7, "disagree": 0, "too_close_to_tell": 14}, "mean_difference": 0.94, "mean_absolute_difference_as_percent_of_the_mean_size": 218.6, "mean_absolute_difference_in_changes_between_members_as_percent_of_their_mean_size": null}, "DD-PBE0 against r²SCAN": {"on_each_member's_sign": {"agree": 7, "disagree": 0}, "on_each_pair's_order": {"agree": 6, "disagree": 0, "too_close_to_tell": 15}, "mean_difference": 1.31, "mean_absolute_difference_as_percent_of_the_mean_size": 304.7, "mean_absolute_difference_in_changes_between_members_as_percent_of_their_mean_size": null}, "HSE06, relaxed against r²SCAN": {"on_each_member's_sign": {"agree": 7, "disagree": 0}, "on_each_pair's_order": {"agree": 8, "disagree": 0, "too_close_to_tell": 13}, "mean_difference": 0.971, "mean_absolute_difference_as_percent_of_the_mean_size": 225.9, "mean_absolute_difference_in_changes_between_members_as_percent_of_their_mean_size": null}}}, {"quantity": "the mean over sites of the level (0/−1) over the valence edge, in eV", "methods_and_checks": ["Plane-wave PAW DFT in our DFT code, in periodic amorphous cells of about 72 metal atoms that a learned potential quenched and r²SCAN relaxed. r²SCAN found the structures, and the hybrids are single points there. DD-PBE0 has 1/ε∞ of exact exchange, and HISS is a double range-separated hybrid. Each site is an O that was chosen at random, apart from its cell's others. \"HSE06, relaxed\" is no single point, but has each structure converged again in HSE06. At each charge DFT relaxed starting structures about the site. Where a first round of those gave a form of the wanted sort, with an even number of electrons, a learned potential proposed more. The lowest form of that sort was taken, which needn't be the lowest in the cell. Where hops were searched, it then settled, step by step, into any lower minimum that it reaches with its charge kept, either over less than 0.2 eV or, if that minimum is no hop away, by a way no higher than its lowest hop. The film wasn't annealed about it. At −2 the added O is an oxide ion like the rest, and is taken to be the one that is left over when all O are matched to the perfect film's sites by the least movement. At 0 two O are bonded, as a peroxide. The first starts lay within about 3.5 Å of the chosen O, and were followed wherever they relaxed to. The charge −1, which has one hole within 4.2 Å of the added O, was searched from their forms. A single hole counts as trapped if two atoms have at least 0.45 of its spin in r²SCAN, by Hirshfeld's moments. r²SCAN tends to spread a hole, and to distort the film too little about it. It may find none where a hybrid would, and the hybrids' single points may bind one too weakly. That, or a missed form, would make the correlation energy U too low. So a hole was also relaxed in HSE06 directly, with the metals pushed back from one O near the defect, and the spin set there. It began from r²SCAN's lowest minimum, or from the form with no hole, and r²SCAN's starts may include its result. In \"HSE06, relaxed\", levels and comparisons between sites take the lower of the two forms, unless that hole went over 4.2 Å away. Where it's over 0.1 eV the lower, those comparisons leave out the other methods' values that involve this charge, as a film's means always do. They leave out those values in every method where HSE06's hole didn't stay at the defect, and r²SCAN's lies over 0.2 eV above one that spread or went elsewhere. A formation energy has the Fermi level at the same method's conduction edge, counts O from ½O₂ at rest, and has Kumagai and Oba's correction for a charge's images. A level (q/q′) is the Fermi level at which those charges' lowest forms tie. Unless they say otherwise, levels are counted from the same method's conduction edge in the perfect cell, with its atoms at rest, so a positive one is in the band. The valence edge is that cell's highest filled level, and a level under it means that the holes would rather be in the band. Two charges' forms may lie at different places, and what is calculated from both then includes the energy of that move. A site that has no such form, as one that traps nothing, has no value. Two sites that lead to one form count once. The methods share their sites, so they can agree on a difference that is only the sites' scatter. At 30 sites of ten such defects in three compositions, r²SCAN's search was repeated with up to twice the starts and other random shakes. Of their 55 forms, 51 kept their energy within 0.05 eV. The other four differed by 0.3 to 0.5 eV (20 to 35% of r²SCAN's mean gap), two each way, so a search can miss a lower form. In cells four times as large, relaxed again in r²SCAN at the lower cutoff and with no new search, 55 formation energies moved by 0.13 eV, and 39 levels by 0.12 (root mean squares; both about 9% of that gap). Those of charged added O, of two holes and of two trapped electrons moved by up to 0.5. At the same structures, 16 r²SCAN levels differed in VASP by 0.04 eV, and 47 formation energies by 0.08 (root mean squares; 3 and 6% of that gap). From each method's conduction edge, 27 two-electron levels of added O, and of N, F or Cl in an O's place, lay on average 0.60 eV higher in r²SCAN than in the RPA with G₀W₀'s edge, and 0.42 higher in HSE06 (20 and 14% of G₀W₀'s gap). DD-PBE0's and HISS's differed from the RPA's by 2 and 4% of it (root mean squares). No energy or level of this defect in an amorphous film was compared with a measurement, so those and their trends with composition are unchecked. We found no sound measured energy of a peroxide of In, Ga or Zn. In crystals, the enthalpies of making Li₂O₂, SrO₂ and BaO₂ from their metals' oxides and O₂ were compared with measured ones, at 298 K and with r²SCAN's harmonic modes. HSE06's were too high by 0.29 eV for each added O (a root mean square; 49% of their size), which misses our bar of 0.2 eV, DD-PBE0's by 49%, HISS's by 41% and r²SCAN's by 27%. HSE06's changes between metals were off by 17% of the measured changes, within our bar of 50%. HSE06's gap of amorphous InGaZnO₄ is 21% under measured ones, and DD-PBE0's and HISS's are 8 to 9% over."], "members": [{"member": "In:Ga:Zn = 1:0:0, cooled at 30 K/ps", "note": "Over 14 of 14 sites, with a standard error of about 0.10. Hops were searched at 14 sites, which lets a form settle lower.", "HSE06, relaxed": 1.76}, {"member": "In:Ga:Zn = 5:0:1, cooled at 30 K/ps", "note": "Over 14 of 14 sites, with a standard error of about 0.09. Hops were searched at 14 sites, which lets a form settle lower.", "HSE06, relaxed": 1.95}, {"member": "In:Ga:Zn = 2:0:1, cooled at 30 K/ps", "note": "Over 15 of 16 sites, with a standard error of about 0.07. Hops were searched at 15 sites, which lets a form settle lower.", "HSE06, relaxed": 1.75}, {"member": "In:Ga:Zn = 1:0:1, cooled at 10 K/ps", "note": "Over 12 of 14 sites, with a standard error of about 0.06. Hops were searched at 14 sites, which lets a form settle lower.", "HSE06, relaxed": 1.81}, {"member": "In:Ga:Zn = 1:0:2, cooled at 10 K/ps", "note": "Over 14 of 14 sites, with a standard error of about 0.10. Hops were searched at 14 sites, which lets a form settle lower.", "HSE06, relaxed": 1.77}, {"member": "In:Ga:Zn = 1:0:3, cooled at 30 K/ps", "note": "Over 14 of 14 sites, with a standard error of about 0.09. Hops were searched at 14 sites, which lets a form settle lower.", "HSE06, relaxed": 1.94}, {"member": "In:Ga:Zn = 1:0:5, cooled at 30 K/ps", "note": "Over 12 of 12 sites, with a standard error of about 0.09. Hops were searched at 11 sites, which lets a form settle lower.", "HSE06, relaxed": 1.69}]}, {"quantity": "the mean over sites of the level (−1/−2) over the valence edge, in eV", "methods_and_checks": ["Plane-wave PAW DFT in our DFT code, in periodic amorphous cells of about 72 metal atoms that a learned potential quenched and r²SCAN relaxed. r²SCAN found the structures, and the hybrids are single points there. DD-PBE0 has 1/ε∞ of exact exchange, and HISS is a double range-separated hybrid. Each site is an O that was chosen at random, apart from its cell's others. \"HSE06, relaxed\" is no single point, but has each structure converged again in HSE06. At each charge DFT relaxed starting structures about the site. Where a first round of those gave a form of the wanted sort, with an even number of electrons, a learned potential proposed more. The lowest form of that sort was taken, which needn't be the lowest in the cell. Where hops were searched, it then settled, step by step, into any lower minimum that it reaches with its charge kept, either over less than 0.2 eV or, if that minimum is no hop away, by a way no higher than its lowest hop. The film wasn't annealed about it. At −2 the added O is an oxide ion like the rest, and is taken to be the one that is left over when all O are matched to the perfect film's sites by the least movement. At 0 two O are bonded, as a peroxide. The first starts lay within about 3.5 Å of the chosen O, and were followed wherever they relaxed to. The charge −1, which has one hole within 4.2 Å of the added O, was searched from their forms. A single hole counts as trapped if two atoms have at least 0.45 of its spin in r²SCAN, by Hirshfeld's moments. r²SCAN tends to spread a hole, and to distort the film too little about it. It may find none where a hybrid would, and the hybrids' single points may bind one too weakly. That, or a missed form, would make the correlation energy U too low. So a hole was also relaxed in HSE06 directly, with the metals pushed back from one O near the defect, and the spin set there. It began from r²SCAN's lowest minimum, or from the form with no hole, and r²SCAN's starts may include its result. In \"HSE06, relaxed\", levels and comparisons between sites take the lower of the two forms, unless that hole went over 4.2 Å away. Where it's over 0.1 eV the lower, those comparisons leave out the other methods' values that involve this charge, as a film's means always do. They leave out those values in every method where HSE06's hole didn't stay at the defect, and r²SCAN's lies over 0.2 eV above one that spread or went elsewhere. A formation energy has the Fermi level at the same method's conduction edge, counts O from ½O₂ at rest, and has Kumagai and Oba's correction for a charge's images. A level (q/q′) is the Fermi level at which those charges' lowest forms tie. Unless they say otherwise, levels are counted from the same method's conduction edge in the perfect cell, with its atoms at rest, so a positive one is in the band. The valence edge is that cell's highest filled level, and a level under it means that the holes would rather be in the band. Two charges' forms may lie at different places, and what is calculated from both then includes the energy of that move. A site that has no such form, as one that traps nothing, has no value. Two sites that lead to one form count once. The methods share their sites, so they can agree on a difference that is only the sites' scatter. At 30 sites of ten such defects in three compositions, r²SCAN's search was repeated with up to twice the starts and other random shakes. Of their 55 forms, 51 kept their energy within 0.05 eV. The other four differed by 0.3 to 0.5 eV (20 to 35% of r²SCAN's mean gap), two each way, so a search can miss a lower form. In cells four times as large, relaxed again in r²SCAN at the lower cutoff and with no new search, 55 formation energies moved by 0.13 eV, and 39 levels by 0.12 (root mean squares; both about 9% of that gap). Those of charged added O, of two holes and of two trapped electrons moved by up to 0.5. At the same structures, 16 r²SCAN levels differed in VASP by 0.04 eV, and 47 formation energies by 0.08 (root mean squares; 3 and 6% of that gap). From each method's conduction edge, 27 two-electron levels of added O, and of N, F or Cl in an O's place, lay on average 0.60 eV higher in r²SCAN than in the RPA with G₀W₀'s edge, and 0.42 higher in HSE06 (20 and 14% of G₀W₀'s gap). DD-PBE0's and HISS's differed from the RPA's by 2 and 4% of it (root mean squares). No energy or level of this defect in an amorphous film was compared with a measurement, so those and their trends with composition are unchecked. We found no sound measured energy of a peroxide of In, Ga or Zn. In crystals, the enthalpies of making Li₂O₂, SrO₂ and BaO₂ from their metals' oxides and O₂ were compared with measured ones, at 298 K and with r²SCAN's harmonic modes. HSE06's were too high by 0.29 eV for each added O (a root mean square; 49% of their size), which misses our bar of 0.2 eV, DD-PBE0's by 49%, HISS's by 41% and r²SCAN's by 27%. HSE06's changes between metals were off by 17% of the measured changes, within our bar of 50%. HSE06's gap of amorphous InGaZnO₄ is 21% under measured ones, and DD-PBE0's and HISS's are 8 to 9% over."], "members": [{"member": "In:Ga:Zn = 1:0:0, cooled at 30 K/ps", "note": "Over 14 of 14 sites, with a standard error of about 0.05. Hops were searched at 14 sites, which lets a form settle lower.", "HSE06, relaxed": 1.04}, {"member": "In:Ga:Zn = 5:0:1, cooled at 30 K/ps", "note": "Over 14 of 14 sites, with a standard error of about 0.06. Hops were searched at 14 sites, which lets a form settle lower.", "HSE06, relaxed": 1.06}, {"member": "In:Ga:Zn = 2:0:1, cooled at 30 K/ps", "note": "Over 12 of 16 sites, with a standard error of about 0.06. Hops were searched at 15 sites, which lets a form settle lower.", "HSE06, relaxed": 0.96}, {"member": "In:Ga:Zn = 1:0:1, cooled at 10 K/ps", "note": "Over 12 of 14 sites, with a standard error of about 0.05. Hops were searched at 14 sites, which lets a form settle lower.", "HSE06, relaxed": 1.01}, {"member": "In:Ga:Zn = 1:0:2, cooled at 10 K/ps", "note": "Over 13 of 14 sites, with a standard error of about 0.06. Hops were searched at 14 sites, which lets a form settle lower.", "HSE06, relaxed": 0.9}, {"member": "In:Ga:Zn = 1:0:3, cooled at 30 K/ps", "note": "Over 13 of 14 sites, with a standard error of about 0.06. Hops were searched at 14 sites, which lets a form settle lower.", "HSE06, relaxed": 1.07}, {"member": "In:Ga:Zn = 1:0:5, cooled at 30 K/ps", "note": "Over 11 of 12 sites, with a standard error of about 0.05. Hops were searched at 11 sites, which lets a form settle lower.", "HSE06, relaxed": 0.9}]}, {"quantity": "the mean over sites of the correlation energy U, which is the second electron's level less the first's, in eV", "methods_and_checks": ["Plane-wave PAW DFT in our DFT code, in periodic amorphous cells of about 72 metal atoms that a learned potential quenched and r²SCAN relaxed. r²SCAN found the structures, and the hybrids are single points there. DD-PBE0 has 1/ε∞ of exact exchange, and HISS is a double range-separated hybrid. Each site is an O that was chosen at random, apart from its cell's others. \"HSE06, relaxed\" is no single point, but has each structure converged again in HSE06. At each charge DFT relaxed starting structures about the site. Where a first round of those gave a form of the wanted sort, with an even number of electrons, a learned potential proposed more. The lowest form of that sort was taken, which needn't be the lowest in the cell. Where hops were searched, it then settled, step by step, into any lower minimum that it reaches with its charge kept, either over less than 0.2 eV or, if that minimum is no hop away, by a way no higher than its lowest hop. The film wasn't annealed about it. At −2 the added O is an oxide ion like the rest, and is taken to be the one that is left over when all O are matched to the perfect film's sites by the least movement. At 0 two O are bonded, as a peroxide. The first starts lay within about 3.5 Å of the chosen O, and were followed wherever they relaxed to. The charge −1, which has one hole within 4.2 Å of the added O, was searched from their forms. A single hole counts as trapped if two atoms have at least 0.45 of its spin in r²SCAN, by Hirshfeld's moments. r²SCAN tends to spread a hole, and to distort the film too little about it. It may find none where a hybrid would, and the hybrids' single points may bind one too weakly. That, or a missed form, would make the correlation energy U too low. So a hole was also relaxed in HSE06 directly, with the metals pushed back from one O near the defect, and the spin set there. It began from r²SCAN's lowest minimum, or from the form with no hole, and r²SCAN's starts may include its result. In \"HSE06, relaxed\", levels and comparisons between sites take the lower of the two forms, unless that hole went over 4.2 Å away. Where it's over 0.1 eV the lower, those comparisons leave out the other methods' values that involve this charge, as a film's means always do. They leave out those values in every method where HSE06's hole didn't stay at the defect, and r²SCAN's lies over 0.2 eV above one that spread or went elsewhere. A formation energy has the Fermi level at the same method's conduction edge, counts O from ½O₂ at rest, and has Kumagai and Oba's correction for a charge's images. A level (q/q′) is the Fermi level at which those charges' lowest forms tie. Unless they say otherwise, levels are counted from the same method's conduction edge in the perfect cell, with its atoms at rest, so a positive one is in the band. The valence edge is that cell's highest filled level, and a level under it means that the holes would rather be in the band. Two charges' forms may lie at different places, and what is calculated from both then includes the energy of that move. A site that has no such form, as one that traps nothing, has no value. Two sites that lead to one form count once. The methods share their sites, so they can agree on a difference that is only the sites' scatter. At 30 sites of ten such defects in three compositions, r²SCAN's search was repeated with up to twice the starts and other random shakes. Of their 55 forms, 51 kept their energy within 0.05 eV. The other four differed by 0.3 to 0.5 eV (20 to 35% of r²SCAN's mean gap), two each way, so a search can miss a lower form. In cells four times as large, relaxed again in r²SCAN at the lower cutoff and with no new search, 55 formation energies moved by 0.13 eV, and 39 levels by 0.12 (root mean squares; both about 9% of that gap). Those of charged added O, of two holes and of two trapped electrons moved by up to 0.5. At the same structures, 16 r²SCAN levels differed in VASP by 0.04 eV, and 47 formation energies by 0.08 (root mean squares; 3 and 6% of that gap). From each method's conduction edge, 27 two-electron levels of added O, and of N, F or Cl in an O's place, lay on average 0.60 eV higher in r²SCAN than in the RPA with G₀W₀'s edge, and 0.42 higher in HSE06 (20 and 14% of G₀W₀'s gap). DD-PBE0's and HISS's differed from the RPA's by 2 and 4% of it (root mean squares). No energy or level of this defect in an amorphous film was compared with a measurement, so those and their trends with composition are unchecked. We found no sound measured energy of a peroxide of In, Ga or Zn. In crystals, the enthalpies of making Li₂O₂, SrO₂ and BaO₂ from their metals' oxides and O₂ were compared with measured ones, at 298 K and with r²SCAN's harmonic modes. HSE06's were too high by 0.29 eV for each added O (a root mean square; 49% of their size), which misses our bar of 0.2 eV, DD-PBE0's by 49%, HISS's by 41% and r²SCAN's by 27%. HSE06's changes between metals were off by 17% of the measured changes, within our bar of 50%. HSE06's gap of amorphous InGaZnO₄ is 21% under measured ones, and DD-PBE0's and HISS's are 8 to 9% over."], "members": [{"member": "In:Ga:Zn = 1:0:0, cooled at 30 K/ps", "note": "Over 14 of 14 sites, with a standard error of about 0.11. Hops were searched at 14 sites, which lets a form settle lower.", "HSE06, relaxed": -0.72}, {"member": "In:Ga:Zn = 5:0:1, cooled at 30 K/ps", "note": "Over 14 of 14 sites, with a standard error of about 0.12. Hops were searched at 14 sites, which lets a form settle lower.", "HSE06, relaxed": -0.89}, {"member": "In:Ga:Zn = 2:0:1, cooled at 30 K/ps", "note": "Over 14 of 16 sites, with a standard error of about 0.10. Hops were searched at 15 sites, which lets a form settle lower.", "HSE06, relaxed": -0.8}, {"member": "In:Ga:Zn = 1:0:1, cooled at 10 K/ps", "note": "Over 12 of 14 sites, with a standard error of about 0.09. Hops were searched at 14 sites, which lets a form settle lower.", "HSE06, relaxed": -0.76}, {"member": "In:Ga:Zn = 1:0:2, cooled at 10 K/ps", "note": "Over 14 of 14 sites, with a standard error of about 0.11. Hops were searched at 14 sites, which lets a form settle lower.", "HSE06, relaxed": -0.87}, {"member": "In:Ga:Zn = 1:0:3, cooled at 30 K/ps", "note": "Over 14 of 14 sites, with a standard error of about 0.13. Hops were searched at 14 sites, which lets a form settle lower.", "HSE06, relaxed": -0.86}, {"member": "In:Ga:Zn = 1:0:5, cooled at 30 K/ps", "note": "Over 12 of 12 sites, with a standard error of about 0.09. Hops were searched at 11 sites, which lets a form settle lower.", "HSE06, relaxed": -0.8}]}, {"quantity": "the mean over sites of the formation energy at charge 0, in eV", "methods_and_checks": ["Plane-wave PAW DFT in our DFT code, in periodic amorphous cells of about 72 metal atoms that a learned potential quenched and r²SCAN relaxed. r²SCAN found the structures, and the hybrids are single points there. DD-PBE0 has 1/ε∞ of exact exchange, and HISS is a double range-separated hybrid. Each site is an O that was chosen at random, apart from its cell's others. \"HSE06, relaxed\" is no single point, but has each structure converged again in HSE06. At each charge DFT relaxed starting structures about the site. Where a first round of those gave a form of the wanted sort, with an even number of electrons, a learned potential proposed more. The lowest form of that sort was taken, which needn't be the lowest in the cell. Where hops were searched, it then settled, step by step, into any lower minimum that it reaches with its charge kept, either over less than 0.2 eV or, if that minimum is no hop away, by a way no higher than its lowest hop. The film wasn't annealed about it. At −2 the added O is an oxide ion like the rest, and is taken to be the one that is left over when all O are matched to the perfect film's sites by the least movement. At 0 two O are bonded, as a peroxide. The first starts lay within about 3.5 Å of the chosen O, and were followed wherever they relaxed to. The charge −1, which has one hole within 4.2 Å of the added O, was searched from their forms. A single hole counts as trapped if two atoms have at least 0.45 of its spin in r²SCAN, by Hirshfeld's moments. r²SCAN tends to spread a hole, and to distort the film too little about it. It may find none where a hybrid would, and the hybrids' single points may bind one too weakly. That, or a missed form, would make the correlation energy U too low. So a hole was also relaxed in HSE06 directly, with the metals pushed back from one O near the defect, and the spin set there. It began from r²SCAN's lowest minimum, or from the form with no hole, and r²SCAN's starts may include its result. In \"HSE06, relaxed\", levels and comparisons between sites take the lower of the two forms, unless that hole went over 4.2 Å away. Where it's over 0.1 eV the lower, those comparisons leave out the other methods' values that involve this charge, as a film's means always do. They leave out those values in every method where HSE06's hole didn't stay at the defect, and r²SCAN's lies over 0.2 eV above one that spread or went elsewhere. A formation energy has the Fermi level at the same method's conduction edge, counts O from ½O₂ at rest, and has Kumagai and Oba's correction for a charge's images. A level (q/q′) is the Fermi level at which those charges' lowest forms tie. Unless they say otherwise, levels are counted from the same method's conduction edge in the perfect cell, with its atoms at rest, so a positive one is in the band. The valence edge is that cell's highest filled level, and a level under it means that the holes would rather be in the band. Two charges' forms may lie at different places, and what is calculated from both then includes the energy of that move. A site that has no such form, as one that traps nothing, has no value. Two sites that lead to one form count once. The methods share their sites, so they can agree on a difference that is only the sites' scatter. At 30 sites of ten such defects in three compositions, r²SCAN's search was repeated with up to twice the starts and other random shakes. Of their 55 forms, 51 kept their energy within 0.05 eV. The other four differed by 0.3 to 0.5 eV (20 to 35% of r²SCAN's mean gap), two each way, so a search can miss a lower form. In cells four times as large, relaxed again in r²SCAN at the lower cutoff and with no new search, 55 formation energies moved by 0.13 eV, and 39 levels by 0.12 (root mean squares; both about 9% of that gap). Those of charged added O, of two holes and of two trapped electrons moved by up to 0.5. At the same structures, 16 r²SCAN levels differed in VASP by 0.04 eV, and 47 formation energies by 0.08 (root mean squares; 3 and 6% of that gap). From each method's conduction edge, 27 two-electron levels of added O, and of N, F or Cl in an O's place, lay on average 0.60 eV higher in r²SCAN than in the RPA with G₀W₀'s edge, and 0.42 higher in HSE06 (20 and 14% of G₀W₀'s gap). DD-PBE0's and HISS's differed from the RPA's by 2 and 4% of it (root mean squares). No energy or level of this defect in an amorphous film was compared with a measurement, so those and their trends with composition are unchecked. We found no sound measured energy of a peroxide of In, Ga or Zn. In crystals, the enthalpies of making Li₂O₂, SrO₂ and BaO₂ from their metals' oxides and O₂ were compared with measured ones, at 298 K and with r²SCAN's harmonic modes. HSE06's were too high by 0.29 eV for each added O (a root mean square; 49% of their size), which misses our bar of 0.2 eV, DD-PBE0's by 49%, HISS's by 41% and r²SCAN's by 27%. HSE06's changes between metals were off by 17% of the measured changes, within our bar of 50%. HSE06's gap of amorphous InGaZnO₄ is 21% under measured ones, and DD-PBE0's and HISS's are 8 to 9% over."], "members": [{"member": "In:Ga:Zn = 1:0:0, cooled at 30 K/ps", "note": "Over 14 of 14 sites, with a standard error of about 0.07. Hops were searched at 14 sites, which lets a form settle lower.", "r²SCAN": 0.66, "HSE06": 0.82, "DD-PBE0": 0.82, "HSE06, relaxed": 0.82}, {"member": "In:Ga:Zn = 5:0:1, cooled at 30 K/ps", "note": "Over 14 of 14 sites, with a standard error of about 0.06. Hops were searched at 14 sites, which lets a form settle lower.", "r²SCAN": 0.53, "HSE06": 0.68, "DD-PBE0": 0.67, "HSE06, relaxed": 0.67}, {"member": "In:Ga:Zn = 2:0:1, cooled at 30 K/ps", "note": "Over 15 of 16 sites, with a standard error of about 0.05. Hops were searched at 15 sites, which lets a form settle lower.", "r²SCAN": 0.61, "HSE06": 0.76, "DD-PBE0": 0.75, "HSE06, relaxed": 0.77}, {"member": "In:Ga:Zn = 1:0:1, cooled at 10 K/ps", "note": "Over 12 of 14 sites, with a standard error of about 0.04. Hops were searched at 14 sites, which lets a form settle lower.", "r²SCAN": 0.68, "HSE06": 0.86, "DD-PBE0": 0.85, "HSE06, relaxed": 0.85}, {"member": "In:Ga:Zn = 1:0:2, cooled at 10 K/ps", "note": "Over 14 of 14 sites, with a standard error of about 0.06. Hops were searched at 14 sites, which lets a form settle lower.", "r²SCAN": 0.62, "HSE06": 0.79, "DD-PBE0": 0.78, "HSE06, relaxed": 0.78}, {"member": "In:Ga:Zn = 1:0:3, cooled at 30 K/ps", "note": "Over 14 of 14 sites, with a standard error of about 0.04. Hops were searched at 14 sites, which lets a form settle lower.", "r²SCAN": 0.65, "HSE06": 0.83, "DD-PBE0": 0.82, "HSE06, relaxed": 0.81}, {"member": "In:Ga:Zn = 1:0:5, cooled at 30 K/ps", "note": "Over 12 of 12 sites, with a standard error of about 0.06. Hops were searched at 11 sites, which lets a form settle lower.", "r²SCAN": 0.62, "HSE06": 0.81, "DD-PBE0": 0.8, "HSE06, relaxed": 0.79}], "agreement": {"margin": 0.11, "all methods": {"on_each_member's_sign": {"agree": 7, "disagree": 0}, "on_each_pair's_order": {"agree": 3, "disagree": 0, "too_close_to_tell": 18}}, "HSE06 against r²SCAN": {"on_each_member's_sign": {"agree": 7, "disagree": 0}, "on_each_pair's_order": {"agree": 3, "disagree": 0, "too_close_to_tell": 18}, "mean_difference": 0.169, "mean_absolute_difference_as_percent_of_the_mean_size": 27.0, "mean_absolute_difference_in_changes_between_members_as_percent_of_their_mean_size": null}, "DD-PBE0 against r²SCAN": {"on_each_member's_sign": {"agree": 7, "disagree": 0}, "on_each_pair's_order": {"agree": 3, "disagree": 0, "too_close_to_tell": 18}, "mean_difference": 0.16, "mean_absolute_difference_as_percent_of_the_mean_size": 25.6, "mean_absolute_difference_in_changes_between_members_as_percent_of_their_mean_size": null}, "HSE06, relaxed against r²SCAN": {"on_each_member's_sign": {"agree": 7, "disagree": 0}, "on_each_pair's_order": {"agree": 3, "disagree": 0, "too_close_to_tell": 18}, "mean_difference": 0.16, "mean_absolute_difference_as_percent_of_the_mean_size": 25.6, "mean_absolute_difference_in_changes_between_members_as_percent_of_their_mean_size": null}}}, {"quantity": "the mean over sites of the formation energy at charge −1, in eV", "methods_and_checks": ["Plane-wave PAW DFT in our DFT code, in periodic amorphous cells of about 72 metal atoms that a learned potential quenched and r²SCAN relaxed. r²SCAN found the structures, and the hybrids are single points there. DD-PBE0 has 1/ε∞ of exact exchange, and HISS is a double range-separated hybrid. Each site is an O that was chosen at random, apart from its cell's others. \"HSE06, relaxed\" is no single point, but has each structure converged again in HSE06. At each charge DFT relaxed starting structures about the site. Where a first round of those gave a form of the wanted sort, with an even number of electrons, a learned potential proposed more. The lowest form of that sort was taken, which needn't be the lowest in the cell. Where hops were searched, it then settled, step by step, into any lower minimum that it reaches with its charge kept, either over less than 0.2 eV or, if that minimum is no hop away, by a way no higher than its lowest hop. The film wasn't annealed about it. At −2 the added O is an oxide ion like the rest, and is taken to be the one that is left over when all O are matched to the perfect film's sites by the least movement. At 0 two O are bonded, as a peroxide. The first starts lay within about 3.5 Å of the chosen O, and were followed wherever they relaxed to. The charge −1, which has one hole within 4.2 Å of the added O, was searched from their forms. A single hole counts as trapped if two atoms have at least 0.45 of its spin in r²SCAN, by Hirshfeld's moments. r²SCAN tends to spread a hole, and to distort the film too little about it. It may find none where a hybrid would, and the hybrids' single points may bind one too weakly. That, or a missed form, would make the correlation energy U too low. So a hole was also relaxed in HSE06 directly, with the metals pushed back from one O near the defect, and the spin set there. It began from r²SCAN's lowest minimum, or from the form with no hole, and r²SCAN's starts may include its result. In \"HSE06, relaxed\", levels and comparisons between sites take the lower of the two forms, unless that hole went over 4.2 Å away. Where it's over 0.1 eV the lower, those comparisons leave out the other methods' values that involve this charge, as a film's means always do. They leave out those values in every method where HSE06's hole didn't stay at the defect, and r²SCAN's lies over 0.2 eV above one that spread or went elsewhere. A formation energy has the Fermi level at the same method's conduction edge, counts O from ½O₂ at rest, and has Kumagai and Oba's correction for a charge's images. A level (q/q′) is the Fermi level at which those charges' lowest forms tie. Unless they say otherwise, levels are counted from the same method's conduction edge in the perfect cell, with its atoms at rest, so a positive one is in the band. The valence edge is that cell's highest filled level, and a level under it means that the holes would rather be in the band. Two charges' forms may lie at different places, and what is calculated from both then includes the energy of that move. A site that has no such form, as one that traps nothing, has no value. Two sites that lead to one form count once. The methods share their sites, so they can agree on a difference that is only the sites' scatter. At 30 sites of ten such defects in three compositions, r²SCAN's search was repeated with up to twice the starts and other random shakes. Of their 55 forms, 51 kept their energy within 0.05 eV. The other four differed by 0.3 to 0.5 eV (20 to 35% of r²SCAN's mean gap), two each way, so a search can miss a lower form. In cells four times as large, relaxed again in r²SCAN at the lower cutoff and with no new search, 55 formation energies moved by 0.13 eV, and 39 levels by 0.12 (root mean squares; both about 9% of that gap). Those of charged added O, of two holes and of two trapped electrons moved by up to 0.5. At the same structures, 16 r²SCAN levels differed in VASP by 0.04 eV, and 47 formation energies by 0.08 (root mean squares; 3 and 6% of that gap). From each method's conduction edge, 27 two-electron levels of added O, and of N, F or Cl in an O's place, lay on average 0.60 eV higher in r²SCAN than in the RPA with G₀W₀'s edge, and 0.42 higher in HSE06 (20 and 14% of G₀W₀'s gap). DD-PBE0's and HISS's differed from the RPA's by 2 and 4% of it (root mean squares). No energy or level of this defect in an amorphous film was compared with a measurement, so those and their trends with composition are unchecked. We found no sound measured energy of a peroxide of In, Ga or Zn. In crystals, the enthalpies of making Li₂O₂, SrO₂ and BaO₂ from their metals' oxides and O₂ were compared with measured ones, at 298 K and with r²SCAN's harmonic modes. HSE06's were too high by 0.29 eV for each added O (a root mean square; 49% of their size), which misses our bar of 0.2 eV, DD-PBE0's by 49%, HISS's by 41% and r²SCAN's by 27%. HSE06's changes between metals were off by 17% of the measured changes, within our bar of 50%. HSE06's gap of amorphous InGaZnO₄ is 21% under measured ones, and DD-PBE0's and HISS's are 8 to 9% over."], "members": [{"member": "In:Ga:Zn = 1:0:0, cooled at 30 K/ps", "note": "Over 14 of 14 sites, with a standard error of about 0.08. Hops were searched at 14 sites, which lets a form settle lower.", "HSE06, relaxed": 0.56}, {"member": "In:Ga:Zn = 5:0:1, cooled at 30 K/ps", "note": "Over 14 of 14 sites, with a standard error of about 0.07. Hops were searched at 14 sites, which lets a form settle lower.", "HSE06, relaxed": 0.66}, {"member": "In:Ga:Zn = 2:0:1, cooled at 30 K/ps", "note": "Over 13 of 16 sites, with a standard error of about 0.06. Hops were searched at 15 sites, which lets a form settle lower.", "HSE06, relaxed": 0.53}, {"member": "In:Ga:Zn = 1:0:1, cooled at 10 K/ps", "note": "Over 12 of 14 sites, with a standard error of about 0.05. Hops were searched at 14 sites, which lets a form settle lower.", "HSE06, relaxed": 0.61}, {"member": "In:Ga:Zn = 1:0:2, cooled at 10 K/ps", "note": "Over 13 of 14 sites, with a standard error of about 0.08. Hops were searched at 14 sites, which lets a form settle lower.", "HSE06, relaxed": 0.45}, {"member": "In:Ga:Zn = 1:0:3, cooled at 30 K/ps", "note": "Over 13 of 14 sites, with a standard error of about 0.07. Hops were searched at 14 sites, which lets a form settle lower.", "HSE06, relaxed": 0.68}, {"member": "In:Ga:Zn = 1:0:5, cooled at 30 K/ps", "note": "Over 11 of 12 sites, with a standard error of about 0.10. Hops were searched at 11 sites, which lets a form settle lower.", "HSE06, relaxed": 0.43}]}, {"quantity": "the mean over sites of the formation energy at charge −2, in eV", "methods_and_checks": ["Plane-wave PAW DFT in our DFT code, in periodic amorphous cells of about 72 metal atoms that a learned potential quenched and r²SCAN relaxed. r²SCAN found the structures, and the hybrids are single points there. DD-PBE0 has 1/ε∞ of exact exchange, and HISS is a double range-separated hybrid. Each site is an O that was chosen at random, apart from its cell's others. \"HSE06, relaxed\" is no single point, but has each structure converged again in HSE06. At each charge DFT relaxed starting structures about the site. Where a first round of those gave a form of the wanted sort, with an even number of electrons, a learned potential proposed more. The lowest form of that sort was taken, which needn't be the lowest in the cell. Where hops were searched, it then settled, step by step, into any lower minimum that it reaches with its charge kept, either over less than 0.2 eV or, if that minimum is no hop away, by a way no higher than its lowest hop. The film wasn't annealed about it. At −2 the added O is an oxide ion like the rest, and is taken to be the one that is left over when all O are matched to the perfect film's sites by the least movement. At 0 two O are bonded, as a peroxide. The first starts lay within about 3.5 Å of the chosen O, and were followed wherever they relaxed to. The charge −1, which has one hole within 4.2 Å of the added O, was searched from their forms. A single hole counts as trapped if two atoms have at least 0.45 of its spin in r²SCAN, by Hirshfeld's moments. r²SCAN tends to spread a hole, and to distort the film too little about it. It may find none where a hybrid would, and the hybrids' single points may bind one too weakly. That, or a missed form, would make the correlation energy U too low. So a hole was also relaxed in HSE06 directly, with the metals pushed back from one O near the defect, and the spin set there. It began from r²SCAN's lowest minimum, or from the form with no hole, and r²SCAN's starts may include its result. In \"HSE06, relaxed\", levels and comparisons between sites take the lower of the two forms, unless that hole went over 4.2 Å away. Where it's over 0.1 eV the lower, those comparisons leave out the other methods' values that involve this charge, as a film's means always do. They leave out those values in every method where HSE06's hole didn't stay at the defect, and r²SCAN's lies over 0.2 eV above one that spread or went elsewhere. A formation energy has the Fermi level at the same method's conduction edge, counts O from ½O₂ at rest, and has Kumagai and Oba's correction for a charge's images. A level (q/q′) is the Fermi level at which those charges' lowest forms tie. Unless they say otherwise, levels are counted from the same method's conduction edge in the perfect cell, with its atoms at rest, so a positive one is in the band. The valence edge is that cell's highest filled level, and a level under it means that the holes would rather be in the band. Two charges' forms may lie at different places, and what is calculated from both then includes the energy of that move. A site that has no such form, as one that traps nothing, has no value. Two sites that lead to one form count once. The methods share their sites, so they can agree on a difference that is only the sites' scatter. At 30 sites of ten such defects in three compositions, r²SCAN's search was repeated with up to twice the starts and other random shakes. Of their 55 forms, 51 kept their energy within 0.05 eV. The other four differed by 0.3 to 0.5 eV (20 to 35% of r²SCAN's mean gap), two each way, so a search can miss a lower form. In cells four times as large, relaxed again in r²SCAN at the lower cutoff and with no new search, 55 formation energies moved by 0.13 eV, and 39 levels by 0.12 (root mean squares; both about 9% of that gap). Those of charged added O, of two holes and of two trapped electrons moved by up to 0.5. At the same structures, 16 r²SCAN levels differed in VASP by 0.04 eV, and 47 formation energies by 0.08 (root mean squares; 3 and 6% of that gap). From each method's conduction edge, 27 two-electron levels of added O, and of N, F or Cl in an O's place, lay on average 0.60 eV higher in r²SCAN than in the RPA with G₀W₀'s edge, and 0.42 higher in HSE06 (20 and 14% of G₀W₀'s gap). DD-PBE0's and HISS's differed from the RPA's by 2 and 4% of it (root mean squares). No energy or level of this defect in an amorphous film was compared with a measurement, so those and their trends with composition are unchecked. We found no sound measured energy of a peroxide of In, Ga or Zn. In crystals, the enthalpies of making Li₂O₂, SrO₂ and BaO₂ from their metals' oxides and O₂ were compared with measured ones, at 298 K and with r²SCAN's harmonic modes. HSE06's were too high by 0.29 eV for each added O (a root mean square; 49% of their size), which misses our bar of 0.2 eV, DD-PBE0's by 49%, HISS's by 41% and r²SCAN's by 27%. HSE06's changes between metals were off by 17% of the measured changes, within our bar of 50%. HSE06's gap of amorphous InGaZnO₄ is 21% under measured ones, and DD-PBE0's and HISS's are 8 to 9% over."], "members": [{"member": "In:Ga:Zn = 1:0:0, cooled at 30 K/ps", "note": "Over 13 of 14 sites, with a standard error of about 0.10. Hops were searched at 14 sites, which lets a form settle lower.", "r²SCAN": -0.37, "HSE06": -0.32, "DD-PBE0": -0.88, "HSE06, relaxed": -0.4}, {"member": "In:Ga:Zn = 5:0:1, cooled at 30 K/ps", "note": "Over 14 of 14 sites, with a standard error of about 0.07. Hops were searched at 14 sites, which lets a form settle lower.", "r²SCAN": -0.15, "HSE06": -0.17, "DD-PBE0": -0.74, "HSE06, relaxed": -0.25}, {"member": "In:Ga:Zn = 2:0:1, cooled at 30 K/ps", "note": "Over 12 of 16 sites, with a standard error of about 0.08. Hops were searched at 15 sites, which lets a form settle lower.", "r²SCAN": -0.4, "HSE06": -0.45, "DD-PBE0": -1.04, "HSE06, relaxed": -0.52}, {"member": "In:Ga:Zn = 1:0:1, cooled at 10 K/ps", "note": "Over 12 of 14 sites, with a standard error of about 0.08. Hops were searched at 14 sites, which lets a form settle lower.", "r²SCAN": -0.22, "HSE06": -0.33, "DD-PBE0": -0.93, "HSE06, relaxed": -0.41}, {"member": "In:Ga:Zn = 1:0:2, cooled at 10 K/ps", "note": "Over 13 of 14 sites, with a standard error of about 0.11. Hops were searched at 14 sites, which lets a form settle lower.", "r²SCAN": -0.58, "HSE06": -0.69, "DD-PBE0": -1.3, "HSE06, relaxed": -0.75}, {"member": "In:Ga:Zn = 1:0:3, cooled at 30 K/ps", "note": "Over 13 of 14 sites, with a standard error of about 0.06. Hops were searched at 14 sites, which lets a form settle lower.", "r²SCAN": -0.21, "HSE06": -0.3, "DD-PBE0": -0.94, "HSE06, relaxed": -0.35}, {"member": "In:Ga:Zn = 1:0:5, cooled at 30 K/ps", "note": "Over 11 of 12 sites, with a standard error of about 0.13. Hops were searched at 11 sites, which lets a form settle lower.", "r²SCAN": -0.52, "HSE06": -0.67, "DD-PBE0": -1.32, "HSE06, relaxed": -0.71}], "agreement": {"margin": 0.19, "all methods": {"on_each_member's_sign": {"agree": 6, "disagree": 0, "too_close_to_tell": 1}, "on_each_pair's_order": {"agree": 8, "disagree": 0, "too_close_to_tell": 13}}, "HSE06 against r²SCAN": {"on_each_member's_sign": {"agree": 6, "disagree": 0, "too_close_to_tell": 1}, "on_each_pair's_order": {"agree": 8, "disagree": 0, "too_close_to_tell": 13}, "mean_difference": -0.0686, "mean_absolute_difference_as_percent_of_the_mean_size": 23.7, "mean_absolute_difference_in_changes_between_members_as_percent_of_their_mean_size": 40.2}, "DD-PBE0 against r²SCAN": {"on_each_member's_sign": {"agree": 6, "disagree": 0, "too_close_to_tell": 1}, "on_each_pair's_order": {"agree": 8, "disagree": 0, "too_close_to_tell": 13}, "mean_difference": -0.671, "mean_absolute_difference_as_percent_of_the_mean_size": 191.8, "mean_absolute_difference_in_changes_between_members_as_percent_of_their_mean_size": 58.9}, "HSE06, relaxed against r²SCAN": {"on_each_member's_sign": {"agree": 6, "disagree": 0, "too_close_to_tell": 1}, "on_each_pair's_order": {"agree": 8, "disagree": 0, "too_close_to_tell": 13}, "mean_difference": -0.134, "mean_absolute_difference_as_percent_of_the_mean_size": 38.4, "mean_absolute_difference_in_changes_between_members_as_percent_of_their_mean_size": 34.0}}}]}